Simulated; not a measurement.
{"formula": "Ca2Mg5Si8O22(OH)2", "space_group": "C2/m", "property": "the electronic and static permittivities, Born charges and optical vibrations at Γ", "method": {"name": "the dielectric response, starting from the crystal as relaxed in LDA", "program": "our DFT code", "run_in": "LDA", "as_run": ["Our DFT code calculated the response to a field and the vibrations at Γ by perturbation theory in LDA, for the relaxed crystal."], "by_quantity": ["birefringence: LDA, of the electrons alone, at long wavelengths; in size", "refractive index: LDA, of the electrons alone, at long wavelengths"], "in_general": "Perturbation theory gives the electronic permittivity and, except in most magnets, the Born charges. Where it can't take the ground state's functional, another stands in. Harmonic vibrations give the ions' part. Against measurements, r²SCAN's electronic permittivity was typically 5% off (HSE06's 2%), at worst 31% high or 66% low, and the top frequency 3%. Across 120 crystals, r²SCAN's static permittivity was typically 4% off below 20, and 21% above. Our DFT code gives the electrons' response and force constants. A repeat uses VASP. Our own scripts take slopes where runs give only forces or Berry phases, impose symmetry and sum rules, find the modes, and apply Gonze and Lee's formulas."}, "notes": ["Our DFT code calculated the response to a field and the vibrations at Γ by perturbation theory in LDA, for the relaxed crystal."], "structure": {"cell": {"a": 9.706, "b": 17.825, "c": 5.232, "beta": 104.92}, "sites": [["Ca", "4g", 0, 0.2771, 0], ["Mg", "2c", 0, 0, 0.5], ["Mg", "4g", 0, 0.0873, 0], ["Mg", "4h", 0, 0.1752, 0.5], ["H", "4i", 0.2148, 0, 0.2694], ["Si", "8j", 0.2108, 0.3274, 0.6949], ["Si", "8j", 0.2176, 0.4154, 0.202], ["O", "4i", 0.1112, 0, 0.2165], ["O", "4i", 0.3414, 0, 0.7874], ["O", "8j", 0.1118, 0.0857, 0.7178], ["O", "8j", 0.1175, 0.1714, 0.224], ["O", "8j", 0.1347, 0.2496, 0.7126], ["O", "8j", 0.1502, 0.3628, 0.3947], ["O", "8j", 0.153, 0.3817, 0.9057]], "relaxed_in": "LDA", "starting_structure": "a measured one from the Crystallography Open Database"}, "values": {"electronic_permittivity": 2.82, "static_permittivity": 6.9, "refractive_index": 1.678, "birefringence": 0.033, "lowest_optical_vibration_at_Γ_in_cm⁻¹": 86, "highest_vibration_at_Γ_without_the_longitudinal_shift_in_cm⁻¹": 3702, "highest_vibration_at_Γ_with_the_longitudinal_shift_in_cm⁻¹": 3703}, "notes_on_the_results": {"notes": ["Electronic permittivity ε∞, with the ions held: 2.82 along b, and from 2.76 to 2.87 in the plane of a and c, with a mean of 2.82. Well below the gap and above the vibrations, the mean gives a refractive index of 1.678, and the birefringence is 0.033.", "Born charges in e, as means over directions, with their range over an element's sites: Ca +2.41, Mg +2.02 to +2.08, H +0.41, Si +3.12 to +3.25, O −1.79 to −1.39.", "Static permittivity, with the ions free and the cell held: 6.62 along b, and from 6.43 to 7.52 in the plane of a and c, with a mean of 6.86. Of the 4.04 that the ions add to the mean, 0.55 comes from the vibration at 451 cm⁻¹ (kinetic energy 67% O, 17% Si and 15% Mg), 0.49 from that at 440 cm⁻¹ (63% O, 19% Mg and 16% Si) and 0.47 from that at 143 cm⁻¹ (69% Ca and 23% O). The polar vibrations' mean frequency, weighted by what each adds and taken over inverse squares, is 280 cm⁻¹.", "Optical vibrations at Γ, without the longitudinal shift, run from 86 to 3702 cm⁻¹, and number 120. The lowest one's kinetic energy is 46% O, 30% Si and 21% Ca, and the highest one's 94% H. With the field that a long polar wave brings, the highest frequency in any direction is 3703 cm⁻¹."]}, "run_times": {"this_calculation": ["Our DFT code, LDA DFPT Γ-point phonons, permittivity and Born charges with their ground state (41 atoms, 24 k-points, further k-points of its own for the field's response): 1.8 min on 16 vCPUs (Intel Xeon)."]}}